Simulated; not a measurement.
{"formula": "KBaPS4", "space_group": "Pnma", "property": "electronic permittivity and Born charges", "method": {"name": "HSE06 perturbation theory, with the ions held, on the structure from r²SCAN+rVV10", "program": "dft", "known_error": "In our tests of HSE06 on 19 crystals without moments, the electronic permittivity was typically 2% from the measured one, and at worst 35% too low."}, "notes": ["The indices and the reflectance, at normal incidence, hold well below the gap and above the vibrations, and the polarisability is by Clausius and Mossotti's relation. A single permittivity is a mean over directions, and the single index and the reflectance follow from the mean electronic permittivity. The principal indices are listed lowest first, and the birefringence is their spread.", "Tensors have x along a and y in the plane of a and b, and a Born tensor is that of the atom at its site's listed position, with a row for each direction of the field. An element's sites are numbered in the structure's order.", "The structure's stability wasn't tested in HSE06.", "The remaining notes are on the crystal's structure and ground state.", "The gap in r²SCAN+rVV10 is typically 20 to 30% too narrow, by our tests."], "caution": "Some of these results are doubtful; see the notes after them.", "structure": {"cell": {"a": 11.662, "b": 6.667, "c": 9.852}, "sites": [["K", "4c", 0.1107, 0.25, 0.1674], ["Ba", "4c", 0.1449, 0.25, 0.6133], ["P", "4c", 0.3188, 0.25, 0.8973], ["S", "4c", 0.4155, 0.25, 0.0719], ["S", "4c", 0.4157, 0.25, 0.7238], ["S", "8d", 0.2168, 0.002, 0.8927]], "relaxed_in": "r²SCAN+rVV10", "starting_structure": "a measured one from the Crystallography Open Database"}, "values": {"electronic_permittivity": 3.73, "refractive_index": 1.93, "principal_refractive_indices": [1.906, 1.918, 1.971], "birefringence": 0.064, "reflectance_below_the_gap": 0.101, "electronic_polarisability_Å3_per_formula_unit": 21.8, "electronic_permittivity_tensor": [[3.63, 0, 0], [0, 3.88, 0], [0, 0, 3.68]], "born_charges_e": [{"site": "K", "mean": 1.29, "tensor": [[1.22, 0, -0.24], [0, 1.28, 0], [-0.19, 0, 1.36]]}, {"site": "Ba", "mean": 2.51, "tensor": [[2.58, 0, 0.43], [0, 2.49, 0], [0.28, 0, 2.45]]}, {"site": "P", "mean": 2.27, "tensor": [[2.08, 0, 0.05], [0, 2.55, 0], [0.11, 0, 2.17]]}, {"site": "S1", "mean": -1.57, "tensor": [[-1.57, 0, -0.4], [0, -1.4, 0], [-0.52, 0, -1.74]]}, {"site": "S2", "mean": -1.47, "tensor": [[-1.72, 0, 0.14], [0, -1.0, 0], [0.2, 0, -1.7]]}, {"site": "S3", "mean": -1.51, "tensor": [[-1.3, -0.41, -0.2], [-0.49, -1.96, 0.21], [-0.26, 0.22, -1.27]]}]}, "ground_state": {"method": "r²SCAN+rVV10", "program": "dft", "energy_above_hull_meV_per_atom": 0, "magnetic_order": "none"}, "notes_on_the_results": {"notes": ["Those differ slightly, which adds to the error of any difference between the runs, and can by itself fail a check.", "The field's k-mesh was a little too coarse. So HSE06's response is corrected by two thirds of the change that r²SCAN shows from that mesh to a converged one, since HSE06's electronic permittivity changed by about that share in our tests. Uncorrected, the mean electronic permittivity is 3.70."]}, "run_times": {"this_property": ["HSE06 single point (28 atoms, 8 k-points): 25 s on 16 vCPUs (AMD EPYC).", "HSE06 DFPT permittivity and Born charges with their ground state (28 atoms, 8 k-points): 17 min on 32 vCPUs (Intel Xeon).", "r²SCAN DFPT permittivity and Born charges with their ground state (28 atoms, 8 k-points): 1.9 min on 16 vCPUs (AMD EPYC).", "r²SCAN DFPT permittivity and Born charges with their ground state (28 atoms, 24 k-points, further k-points of its own for the field's response): 76 s on 16 vCPUs (AMD EPYC).", "Together these used 9.9 vCPU-hours."]}}